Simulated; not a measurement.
{"material": "amorphous Hf₆₄Al₂₉Zr₇ oxide", "nominal_atomic_percent": {"Al": 10.16, "Hf": 22.42, "O": 64.97, "Zr": 2.45}, "how_its_cells_were_made": "The learned potential PET-MAD-S 1.6 cooled 6 melts of about 99 atoms (starting temperature 4000 to 4400 K) at 87 to 98 K/ps, with its pressure corrected to DFT's, to 45% of their starting temperature, and then to 300 K in a few ps. VASP, in r²SCAN+rVV10 without spin, then relaxed each glass's atoms and volume at 0 K. Springs kept the hot anions from pairing. So fast a quench leaves more disorder than a real glass has, and the composition may really crystallise or unmix.", "cell": "Number 3 of 6. One cell's values scatter about the glass's.", "atoms_in_the_cell": {"Al": 10, "Hf": 22, "O": 63, "Zr": 2}, "structure": {"method": "A learned potential's quench, last relaxed in r²SCAN+rVV10 by our DFT code.", "cubic_cell_side_angstrom": 10.456, "positions_angstrom": {"Al": [[7.16, 4.61, 8.53], [0.77, 1.43, 10.4], [5.13, 9.89, 8.15], [8.85, 5.73, 5.84], [10.24, 9.54, 0.02], [4.38, 3.22, 8.38], [2.72, 3.4, 0.19], [5.19, 4.27, 0.89], [7.42, 8.15, 4.7], [0.0, 6.75, 9.77]], "Hf": [[4.24, 8.37, 5.18], [10.03, 3.85, 8.63], [5.3, 6.76, 9.51], [0.19, 8.62, 5.55], [2.22, 9.07, 2.89], [5.99, 0.31, 3.53], [6.56, 1.91, 6.28], [4.23, 0.72, 0.54], [3.19, 0.88, 5.89], [2.18, 8.96, 8.46], [10.28, 4.12, 1.86], [7.68, 3.77, 3.79], [4.26, 3.16, 3.57], [5.37, 5.42, 5.81], [7.7, 1.55, 9.16], [9.48, 0.6, 3.47], [5.52, 7.24, 2.35], [2.52, 5.69, 7.62], [10.35, 0.95, 7.32], [7.36, 9.41, 0.89], [0.73, 3.35, 5.17], [8.07, 8.51, 7.97]], "O": [[5.55, 9.31, 2.12], [1.09, 4.45, 3.32], [9.34, 2.61, 2.75], [3.74, 6.71, 6.18], [8.93, 7.24, 9.07], [2.05, 8.06, 4.92], [7.74, 0.2, 2.42], [1.2, 7.69, 7.29], [3.98, 1.69, 7.53], [10.31, 1.47, 5.22], [5.85, 3.52, 5.05], [9.37, 4.11, 5.1], [2.61, 2.44, 4.67], [7.53, 7.61, 2.96], [10.17, 5.91, 0.83], [1.12, 7.31, 2.62], [6.1, 8.44, 8.47], [6.16, 5.91, 7.7], [6.35, 0.55, 10.42], [8.45, 1.83, 7.22], [4.72, 2.8, 10.22], [0.78, 3.35, 0.21], [0.88, 0.01, 9.16], [0.0, 0.46, 1.21], [8.7, 5.14, 2.63], [3.91, 5.05, 4.16], [0.68, 9.92, 3.82], [6.46, 7.67, 0.47], [0.94, 8.21, 10.02], [6.15, 4.97, 9.96], [8.7, 4.92, 7.51], [8.22, 3.54, 9.62], [5.03, 1.29, 5.09], [1.55, 5.13, 5.86], [3.97, 9.49, 6.87], [3.93, 9.9, 9.4], [2.91, 9.95, 1.36], [0.72, 5.48, 8.77], [9.26, 8.57, 1.19], [6.08, 3.96, 2.44], [0.73, 2.93, 7.24], [8.56, 9.98, 9.62], [6.52, 0.4, 7.7], [7.33, 5.37, 5.01], [4.62, 6.06, 1.01], [8.12, 7.46, 6.25], [6.27, 3.11, 7.96], [3.48, 3.79, 1.74], [1.56, 10.32, 6.66], [4.05, 4.37, 7.02], [10.04, 6.77, 4.74], [8.89, 9.26, 4.44], [2.5, 1.67, 0.03], [3.4, 7.17, 8.83], [6.19, 9.42, 5.04], [3.69, 7.58, 3.2], [9.51, 9.6, 7.04], [9.85, 1.81, 9.23], [3.03, 4.28, 9.16], [4.8, 1.49, 2.41], [5.74, 7.11, 4.56], [3.53, 10.04, 4.21], [7.55, 1.66, 4.46]], "Zr": [[9.51, 7.06, 2.55], [2.16, 6.14, 4.13]]}}, "density": {"method": "The volume that VASP's r²SCAN+rVV10 gave after the learned potential's quench.", "known_error": "It was 4% from the measured density (root mean square) in 45 oxide glasses and dense films.", "g_per_cm3": 7.83}, "thermal_conductivity": {"method": "Calculated by the harmonic theory of Allen and Feldman, in r²SCAN+rVV10 without spin, by our plane-wave PAW DFT code. That relaxed the cell's atoms again at its volume, to 0.003 eV/Å, and found its force constants by perturbation theory, at 500 eV and Γ. They were interpolated to 4×4×4 wavevectors, with the long-ranged forces of the Born charges. A mode's diffusivity sums its couplings to the others by the heat flux, and we gave that sum's delta function a Gaussian's standard deviation of 1.3 meV, which is four spacings of the lower half of the modes. The modes have Bose–Einstein statistics, and the structure is frozen at every temperature. Anharmonicity, the long free paths of sound waves, any electrons' heat and a film's interfaces are left out.", "known_error": "It usually reads low, and it failed its check on films. For about 55 bulk oxide glasses at room temperature, it gave a median 0.8 of the measured value, and 0.65 to 1.1 for eight in ten. About a quarter of those were measured as diffusivities, which we multiplied by our own heat capacities. For 19 oxide and nitride films the median was 0.8 too, but that range was 0.5 to 1.6, and it predicted the changes between one laboratory's films no better than assuming none. In–Zn and In–Ga–Zn oxides read 0.45 to 0.75, and no oxide of Hf or Zr could be checked. Other temperatures are nearly unchecked, and the cold values can be much lower still, as Si₃N₄'s was at 100 K.", "cautions": ["Some of these results are doubtful; see the notes after them."], "at_300_k_w_per_m_k": 0.891, "along_x_y_and_z_at_300_k_w_per_m_k": [0.909, 0.942, 0.82], "by_temperature_w_per_m_k": {"100 K": 0.405, "150 K": 0.578, "200 K": 0.715, "250 K": 0.816, "300 K": 0.891, "400 K": 0.985, "500 K": 1.04, "600 K": 1.07}, "notes_on_the_results": {"cautions": ["In this cell, some interpolated modes away from Γ are imaginary, and are left out."]}}, "dielectric_response": {"method": "Perturbation theory in r²SCAN+rVV10 by our DFT code, on a shifted 2×2×2 mesh, with the ions' part from the harmonic modes at Γ. One soft mode can dominate that part in a cell.", "known_error": "These weren't themselves checked against measurements. In 356 oxide cells both constants were a median 2% above those of a method in VASP, whose static constant erred by about 25% against measured oxides. That one was 1.6 to 1.8 times too high for five of nine films with much La or Zr, and only 0.4 to 0.6 of the four highest measured constants, those of Nb₂O₅, SrTa₂O₆, LaLuO₃ and a bismuth borate.", "electronic_dielectric_constant": 4.04, "static_dielectric_constant": 18.3, "mean_born_charges_e": {"Al": 3.04, "Hf": 4.86, "O": -2.34, "Zr": 5.03}}, "run_times": ["r²SCAN+rVV10 relaxation, perturbation theory with a field and Allen–Feldman sums in our DFT code (97 atoms): 642 s on 16 vCPUs (AMD EPYC)."]}